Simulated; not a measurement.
{"formula": "Zr4Mo2Ga3C3", "space_group": "C2/c", "property": "relaxed structure and formation energy", "method": {"name": "r²SCAN", "program": "dft", "known_error": "On alloys and other crystals with few anions or none in our tests, it missed measured formation enthalpies by 0.05 eV per atom and volumes by 1.5% on average. Its competing phases and elements may have used any of our builds. Put on one zero, their energies agreed within 0.13 meV per atom in nine of ten, but about one magnetic run in fifty ended in another state."}, "notes": ["A learned potential took the relaxation's first steps, and DFT finished it. No distortion of lower symmetry was looked for, except any that an order of spins or orbitals brings, so the crystal may be unstable against one.", "The hull is built from a list of measured and predicted phases of these elements, in the same method. Most of those were relaxed by a learned potential and then loosely by DFT, which in a few left the potential's cell as it was.", "In our tests the cohesive energies of 22 transition metals missed by 0.4 eV per atom on average, and a compound carries its elements' errors in proportion.", "The states at the Fermi level are averaged over about 0.1 eV.", "A label such as Zr1 counts that element's sites, in the structure's order.", "The formation energy is relative to ω-Zr (lower in r²SCAN than its usual form), bcc Mo, α-Ga and graphite.", "Our list of phases has no other structure of this formula, so none was compared."], "values": {"formation_energy_eV_per_atom": -0.682, "energy_above_hull_meV_per_atom": 26, "cohesive_energy_eV_per_atom": 6.13, "band_gap_eV": 0.0, "states_at_fermi_level_per_eV_per_atom": 0.32, "unenhanced_sommerfeld_coefficient_mJ_per_K2_per_mol_of_atoms": 0.75, "density_g_per_cm3": 7.26, "volume_Å3_per_atom": 15.3, "magnetic_order": "none", "dimensions_of_bonding": 3, "is_polar": false, "nearest_neighbours_Å": {"Mo–C": 2.11, "Zr–C": 2.29, "Ga–Ga": 2.67}, "neighbours": {"Zr1 and Zr2": "3 C at 2.29 to 2.30 Å, 3 Ga at 2.90 to 2.91 Å, 4 Mo at 3.03 to 3.29 Å and 5 Zr at 3.20 to 3.27 Å", "Mo": "3 C (1 at 2.11 and 2 at 2.15 Å), 3 Ga (1 at 2.77 and 2 at 2.79 Å), 1 Mo at 2.90 Å and 8 Zr at 3.03 to 3.29 Å", "Ga1 and Ga2": "2 Ga at 2.67 to 2.69 Å, 2 Mo at 2.77 to 2.79 Å and 4 Zr at 2.90 to 2.91 Å", "C1": "2 Mo at 2.11 Å and 4 Zr at 2.30 Å [CMo₂Zr₄ octahedron, angles 87 to 93°]", "C2": "2 Mo at 2.15 Å and 4 Zr at 2.29 Å [CMo₂Zr₄ octahedron, angles 85 to 96°]"}, "lowest_mixture_of_other_formulas": [{"formula": "ZrC", "space_group": "Fm-3m", "share_of_atoms": 0.5, "formation_energy_eV_per_atom": -1.003, "structure_is_from": "the Materials Project"}, {"formula": "ZrGa2", "space_group": "Imma", "share_of_atoms": 0.25, "formation_energy_eV_per_atom": -0.642, "structure_is_from": "our own calculations"}, {"formula": "Mo3Ga", "space_group": "Pm-3n", "share_of_atoms": 0.2, "formation_energy_eV_per_atom": -0.187, "structure_is_from": "the Materials Project"}, {"formula": "MoGa2", "space_group": "Cmcm", "share_of_atoms": 0.05, "formation_energy_eV_per_atom": -0.184, "structure_is_from": "Alexandria"}], "energy_above_that_mixture_meV_per_atom": 26}, "structure": {"cell": {"a": 9.674, "b": 5.6, "c": 13.935, "beta": 103.47}, "sites": [["Zr", "8f", 0.1158, 0.0798, 0.0976], ["Zr", "8f", 0.2155, 0.0862, 0.4024], ["Mo", "8f", 0.0608, 0.4135, 0.9209], ["Ga", "4e", 0, 0.8589, 0.25], ["Ga", "8f", 0.1385, 0.4469, 0.2487], ["C", "4c", 0.25, 0.25, 0], ["C", "8f", 0.0818, 0.2544, 0.5001]], "relaxed_in": "r²SCAN", "before_relaxation": {"source": "a calculated one from the Open Quantum Materials Database", "space_group": "C2/c", "cell": {"a": 9.686, "b": 5.613, "c": 14.066, "beta": 103.41}, "sites": [["Zr", "8f", 0.1158, 0.0792, 0.097], ["Zr", "8f", 0.2154, 0.0859, 0.4031], ["Mo", "8f", 0.0605, 0.4137, 0.9208], ["Ga", "4e", 0, 0.8614, 0.25], ["Ga", "8f", 0.1409, 0.4422, 0.2486], ["C", "4c", 0.25, 0.25, 0], ["C", "8f", 0.0814, 0.2554, 0.5001]]}}, "notes_on_the_results": {"notes": ["Through its 3 C, each Zr shares edges with 2 Zr and 1 Mo, and corners with 5 Zr (Zr–C–Zr 89 to 180°) and 4 Mo. Through its 3 C, Mo shares edges with 2 Zr and 1 Mo, and corners with 8 Zr and 1 Mo (Mo–C–Mo 180°). That count leaves out Ga.", "The ZrGa₂ in the mixture lies 26 meV per atom below a measured form, which is in space group Cmmm (COD 1522709).", "No lower state came from starting with parallel or opposed spins."]}, "run_times": {"relaxation_and_ground_state": ["The learned potential PET-MAD, first guess at the structure, which DFT may not use (24 atoms): 12 s on 4 vCPUs (AMD EPYC).", "r²SCAN single point, 13 runs: from 6 s (24 atoms, 30 k-points, spin-polarised) to 2.0 min (48 atoms, 48 k-points, spin-polarised, light settings) on 16 vCPUs, summing to 8.1 min.", "r²SCAN relaxation (24 atoms, 120 k-points, 5 steps): 64 s on 16 vCPUs (Intel Xeon).", "r²SCAN single point with band energies (24 atoms, 144 k-points, bands at 164 k-points): 59 s on 16 vCPUs (Intel Xeon).", "Together these used 2.7 vCPU-hours."]}}